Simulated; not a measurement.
{"formula": "Ca2GaGeAs", "space_group": "P2_1/m", "property": "optical response and colour of a metal", "method": {"name": "r²SCAN+rVV10", "program": "dft", "known_error": "In our tests on 21 metals, its reflectance near 633 nm missed the measured one by 4 percentage points in the median, but by 19 to 28 in copper, TiN and AuAl₂, and in an earlier test by 38 in VN."}, "notes": ["The spectrum is that of independent particles, without local fields or spin–orbit coupling. The free electrons' damping isn't calculated, but taken as 0.1 eV. The transitions between bands are smeared by 0.1 eV, and their lifetimes, which would smooth peaks and dips, are left out.", "A reflectance is a flat surface's at normal incidence, and the colour is that of its mirror reflection in daylight. They and ε are means over polarisations. The film is free-standing and has that mean ε, and the sunlight is AM1.5G. The sphere is far smaller than the wavelength, and a value for a range is a mean over photon energy. The dip is the lowest clear local minimum from 390 to 750 nm, and its place is only rough."], "caution": "The crystal's structure or ground state is in some doubt; see the notes after the results.", "values": {"unscreened_plasma_energy_of_free_electrons_eV": null, "polarisation_of_plasmon_and_onset": "none, as they are those of the mean ε", "lowest_plasmon_eV": null, "interband_onset_eV": 0.87, "reflectance_percent": {"450 nm": 42, "550 nm": 38, "633 nm": 42, "650 nm": 42}, "permittivity_at_633_nm": {"ε1": 10, "ε2": 14}, "dip_in_reflectance": {"wavelength_nm": 540, "reflectance_percent": 38}, "interband_ε2": {"0.5 eV": 0.01, "0.75 eV": 0.08, "1 eV": 5.6, "1.25 eV": 12, "1.5 eV": 12, "2 eV": 14, "3 eV": 12, "5 eV": 7.5}, "colour_CIELAB": {"L*": 69, "a*": 3, "b*": -2, "C*": 4}, "sunlight_absorbed_by_an_opaque_piece_percent": 59, "daylight_through_a_10_nm_film_percent": 33, "width_of_hyperbolic_range_eV": 0.0, "absorption_of_a_small_sphere_in_water_um2_per_um3": {"400 to 700 nm": 12, "700 to 1350 nm": 2.7}, "mean_interband_ε2_from_800_to_2500_nm": 6.1}, "structure": {"cell": {"a": 7.307, "b": 4.13, "c": 8.843, "beta": 106.91}, "sites": [["Ca", "2e", 0.1707, 0.25, 0.4033], ["Ca", "2e", 0.2334, 0.25, 0.9675], ["Ga", "2e", 0.4922, 0.25, 0.7258], ["Ge", "2e", 0.7024, 0.25, 0.304], ["As", "2e", 0.8294, 0.25, 0.8223]], "relaxed_in": "r²SCAN+rVV10", "starting_structure": "a calculated one from the Alexandria database"}, "ground_state": {"method": "r²SCAN+rVV10", "program": "dft", "energy_above_hull_meV_per_atom": 110, "magnetic_order": "none"}, "notes_on_the_results": {"notes": ["In this method it is a semimetal, whose few free carriers depend on how the Fermi level is smeared. Their plasma energy comes out about 0.5 eV (0.7 along b, 0.3 at 28° from a and 0.2 at 11° from c), which is too rough to count as a value, and the plasmon gets none either.", "Up to 8 eV, the mean ε₂ of the transitions between bands has local peaks of 14 at 1.8 eV and 14 at 2.6 eV. It first reaches 1 at 0.87 eV.", "At 633 nm, depending on the polarisation, the reflectance runs from 37 to 45%, a contrast of 8 points.", "The absorption of a small sphere of it in water has no strong, clear peak between 0.5 and 5 eV, but rises to 60 μm² per μm³ by 5 eV. The sphere's plasmon needs ε₁ near −3.5 and a small ε₂.", "From 3.19 eV to 6.26 eV, ε₁ is negative for one polarisation and positive for another. But to count as hyperbolic it has to be larger in size than ε₂ in both, and no such range is 0.05 eV wide. Within that stretch it comes nearest at 5.28 eV, where ε is −4.8 + 7.3i perpendicular to the bc plane and 2.3 + 6.7i along c.", "The remaining notes are on the crystal's structure and ground state.", "The ground state's bands, in r²SCAN+rVV10, touch or overlap only slightly, and that functional can close a real gap."]}, "run_times": {"this_property": ["r²SCAN+rVV10 single point with independent-particle optics (10 atoms, 240 k-points, 120-point k-mesh for the optics, 153 bands, k·p interpolation between the k-points): 39 s on 16 vCPUs (AMD EPYC)."]}}